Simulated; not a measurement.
{"formula": "ZrAu3", "space_group": "Pmmn", "property": "optical response and colour of a metal", "method": {"name": "r²SCAN", "program": "dft", "known_error": "In our tests on 21 metals, its reflectance near 633 nm missed the measured one by 4 percentage points in the median, but by 19 to 28 in copper, TiN and AuAl₂, and in an earlier test by 38 in VN."}, "notes": ["The spectrum is that of independent particles, without local fields or spin–orbit coupling. The free electrons' damping isn't calculated, but taken as 0.1 eV. The transitions between bands are smeared by 0.1 eV, and their lifetimes, which would smooth peaks and dips, are left out.", "A reflectance is a flat surface's at normal incidence, and the colour is that of its mirror reflection in daylight. They and ε are means over polarisations. The film is free-standing and has that mean ε, and the sunlight is AM1.5G. The sphere is far smaller than the wavelength, and a value for a range is a mean over photon energy. The dip is the lowest clear local minimum from 390 to 750 nm, and its place is only rough.", "r²SCAN puts the filled d bands of Au too high, so any transitions from them begin too low, in a true metal by some tenths of an eV.", "The lowest plasmon is taken as the first energy at which ε₁ rises through zero with an ε₂ under 2, or under 5 if that zero is sharp. The strongest peak of energy loss can lie far higher. Over 8 eV ε₁ often grazes zero, so the plasmon can be many eV wide, and another zero could have counted. Its energy hasn't been tested against measurement."], "values": {"unscreened_plasma_energy_of_free_electrons_eV": 4.41, "least_unscreened_plasma_energy_over_polarisations_eV": 3.63, "polarisation_of_plasmon_and_onset": "along b", "lowest_plasmon_eV": 11.94, "interband_onset_eV": null, "reflectance_percent": {"450 nm": 41, "550 nm": 50, "633 nm": 53, "650 nm": 54}, "permittivity_at_633_nm": {"ε1": 1.0, "ε2": 18}, "dip_in_reflectance": {"wavelength_nm": 420, "reflectance_percent": 39}, "interband_ε2": {"0.5 eV": 42, "0.75 eV": 27, "1 eV": 28, "1.25 eV": 25, "1.5 eV": 21, "2 eV": 17, "3 eV": 11, "5 eV": 13}, "colour_CIELAB": {"L*": 76, "a*": -2, "b*": 9, "C*": 9}, "sunlight_absorbed_by_an_opaque_piece_percent": 45, "daylight_through_a_10_nm_film_percent": 27, "width_of_hyperbolic_range_eV": 0.0, "absorption_of_a_small_sphere_in_water_um2_per_um3": {"400 to 700 nm": 17, "700 to 1350 nm": 5.2}, "mean_interband_ε2_from_800_to_2500_nm": 27}, "structure": {"origin_choice": 2, "cell": {"a": 4.841, "b": 6.13, "c": 4.923}, "sites": [["Zr", "2a", 0.25, 0.25, 0.1612], ["Au", "2b", 0.25, 0.75, 0.1601], ["Au", "4e", 0.25, 0.5032, 0.6647]], "relaxed_in": "r²SCAN", "starting_structure": "a calculated one from the Materials Project"}, "ground_state": {"method": "r²SCAN", "program": "dft", "energy_above_hull_meV_per_atom": 0, "magnetic_order": "none"}, "notes_on_the_results": {"notes": ["The free electrons' plasma energy is 4.41 eV (4.0 along a, 5.4 along b and 3.6 along c). The plasmon is given for light polarised along b, where the crystal conducts best. That polarisation's ε₁ first rises through zero at 2.56 eV, but with an ε₂ of 8.8 that is too damped to count as a plasmon. The lowest zero that is sharp, or has little loss, is the plasmon at 11.94 eV.", "Up to 8 eV, the mean ε₂ of the transitions between bands has a local peak of 16 at 4.8 eV. For light polarised along b, the ε₂ of the transitions between bands is already over 1 at 0.3 eV, the lowest energy that is looked at, so no onset is given. A clear window, in which it stays under 1 just above the plasmon, is looked for only where the plasmon lies under 5 eV.", "At 633 nm, by axis, ε is 6.5 + 16i along a, −5.7 + 12i along b and 2.3 + 26i along c. Depending on the polarisation, it reflects 45% along a, 57% along b and 56% along c, a contrast of 12 points.", "The absorption of a small sphere of it in water has no strong, clear peak between 0.5 and 5 eV, but rises to 40 μm² per μm³ by 5 eV. The sphere's plasmon needs ε₁ near −3.5 and a small ε₂.", "From 0.77 eV to 2.72 eV, ε₁ is negative for one polarisation and positive for another. But to count as hyperbolic it has to be larger in size than ε₂ in both, and no such range is 0.05 eV wide. Within that stretch it comes nearest at 1.44 eV, where ε is 3.3 + 21i along a, −16 + 20i along b and 13 + 26i along c."]}, "run_times": {"this_property": ["r²SCAN single point with independent-particle optics (8 atoms, 420 k-points, 54 empty bands): 39 min on 4 vCPUs (AMD EPYC)."]}}